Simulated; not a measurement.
{"fragment": "AlCl2", "formula": "AlCl2", "face": "Mo(110)", "about": "Part of a network of reactions for the thermal atomic layer deposition of Mo on itself. The slab was cut from the crystal at rev-vdW-DF2's lattice (a = 3.149 Å), and is 6.7 Å thick, with its lowest 50% of atoms held. In rev-vdW-DF2's tests of this slab with Cl, CO and an adatom, a finer k-mesh than the energies' moved an energy of adsorption by up to 0.03 eV (1.5%), a wider cell (where the site was the same) by 0.02 eV (0.8%), and more held layers by 0.02 eV (0.9%), where the percentages are of those energies' mean size. ", "method": "Plane-wave PAW DFT. rev-vdW-DF2 made the structures and vibrations, from starts that learned potentials proposed, and r²SCAN+rVV10, optB88-vdW and RPBE are single points on those structures. optB88-vdW is close kin to rev-vdW-DF2, so their agreement shows little, and RPBE has no dispersion, so it binds large fragments too weakly. A star marks what is adsorbed. Each fragment is alone in its cell on a clean face, where a film that grows is crowded and rough. Energies are electronic, with no zero-point energy unless they say so. The slab is Mo64, with its lowest 32 atoms held, in a cell of 1.12 nm² by 25 Å, with a dipole correction. Its k-mesh is 2×2 shifted for structures and 3×3 for energies, which are extrapolated from a Gaussian smearing of 0.2 eV. Each energy had a search for lower electronic states. rev-vdW-DF2's also tested for a magnet, and the other methods have spin only where it found one. Free molecules and solids were relaxed in rev-vdW-DF2 too, in cells and meshes of their own, and each method has one cutoff for them and the slab. Atoms count as bonded within 1.22 times the sum of their covalent radii plus 0.1 Å, and hollows of different stacking aren't told apart. Wavenumbers are with the slab held still, so by the reduced mass the stretch of a bond to one of its atoms is too low, by up to about half where that atom is much the lighter.", "search": "The learned potential PET-MAD relaxed 112 starts, which were made by docking it at random sites. It then tried 64 changes to the lowest. Another learned potential relaxed 144 more starts. DFT relaxed 5 of the proposed structures.", "known_errors": ["Against 9 binding energies of H, O and small molecules on Ru, Rh and Ir, derived from measurements, the mean absolute error was 0.33 eV (29% of the mean size) in rev-vdW-DF2, 0.49 (43%) in r²SCAN+rVV10, 0.33 (29%) in optB88-vdW and 0.29 (25%) in RPBE. In rev-vdW-DF2, all of them were too strong. RPBE's error is mostly that of NH₃ and two alkanes, which it binds too weakly or not at all. In rev-vdW-DF2, 7 differences between them of over 0.2 eV (0.61 on average) were 25% off, and 100% had the right sign. So rev-vdW-DF2 missed our pass mark (0.2 eV and 25%, with differences under 50% off and 85% right in sign). Trends between faces are barely tested. No measured case had a halogen, a precursor or a large ligand, or was on Mo or a compound.", "In all 26 whole reactions that were checked against tabulated enthalpies (of metal halides, carbonyls and RuO₄), all four methods put the way from the gaseous precursor to the film too far uphill, by a mean 1.6 to 1.9 eV a molecule (47% to 57% of the mean size). Their spread doesn't show this error, and how it's shared among the steps is unknown.", "A random 75 early fragments were searched again, about three times as hard and from another seed. In rev-vdW-DF2 that found a state over 0.1 eV lower (3% of a mean formation energy) in 6 of them, by at most 0.8 eV. The larger ones among them had had about 50 to 65 starts on PET-MAD, where later ones have 112."], "first_starts_that_became_something_else_on_PET-MAD": {"AlCl* + Cl*": 68, "Al* + 2 Cl*": 31}, "formation_energy_eV": {"reaction": "Al(solid) + 2 HCl(g) → AlCl2* + H2(g)", "rev-vdW-DF2": -3.8, "r²SCAN+rVV10": -3.98, "optB88-vdW": -3.98, "RPBE": -2.86, "range": "1.12 eV, 31% of their mean size (0.18 eV without RPBE)", "signs": "agree"}, "in_rev-vdW-DF2": {"bonded": "Al to 3 Mo; Cl to 1 Mo (×2)", "bonds_to_the_slab_Å": {"Al1–Mo(s)": [2.54, 2.81, 2.9], "Cl2–Mo(s)": [2.61], "Cl3–Mo(s)": [2.6]}, "own_bonds_Å": {"Al1–Cl2": 2.3, "Al1–Cl3": 2.26}, "bader_charge_e": -0.29, "bader_charges_e": {"Al1": 1.22, "Cl2": -0.76, "Cl3": -0.76}, "work_function_eV": {"clean": 4.84, "with_it": 4.73}, "d_band_centre_of_the_bonded_atoms_when_clean_eV": -0.21, "largest_move_of_a_slab_atom_Å": 0.09, "wavenumbers_cm-1": "51 74 76 134 144 145 233 317 370", "poses_and_their_eV_above_it_on_the_structures_mesh": [["Al to 3 Mo; Cl to 1 Mo (×2)", 0.0], ["Al to 3 Mo; Cl to 1 Mo; Cl to 2 Mo", 0.05], ["Al to 3 Mo; Cl to 1 Mo (×2)", 0.07]], "structure_Å": "Al1 0.00 0.00 2.16; Cl2 -2.01 1.02 2.63; Cl3 -0.59 -2.12 2.66; Mo(s) -0.77 -1.86 0.08; Mo(s) -1.69 0.75 0.05; Mo(s) 1.12 0.75 0.00"}, "doubts": ["Some of these results are doubtful; see the notes after them."], "notes_on_the_results": {"doubts": ["In DFT 2 of its 5 starts didn't stay whole, and the lowest of those became AlCl* + Cl*, so this minimum may be a high and short-lived one, whose energy is no guide to how strongly the face binds it."]}, "run_times": ["a search for a fragment's poses with the learned potential PET-MAD (67 atoms): 447 s on 16 vCPUs (Intel Xeon).", "relaxations with a learned potential, and not DFT (67 atoms): 20 s on one shared H100.", "rev-vdW-DF2 relaxation of a slab, 6 runs (64 to 67 atoms): 29 to 253 s each on 16 vCPUs (AMD EPYC, Intel Xeon).", "rev-vdW-DF2 single point on a slab, with a search for lower electronic states, 4 runs (64 to 67 atoms): 20 to 327 s each on 16 vCPUs (AMD EPYC, Intel Xeon).", "r²SCAN+rVV10 single point on a slab, with a search for lower electronic states, 2 runs (64 to 67 atoms): 166 to 244 s each on 16 vCPUs (AMD EPYC).", "optB88-vdW single point on a slab, with a search for lower electronic states, 2 runs (64 to 67 atoms): 41 to 52 s each on 16 vCPUs (AMD EPYC).", "RPBE single point on a slab, with a search for lower electronic states, 2 runs (64 to 67 atoms): 45 to 93 s each on 16 vCPUs (AMD EPYC, Intel Xeon).", "rev-vdW-DF2 force constants of an adsorbate by finite differences in the DFT code (67 atoms): 217 s on 16 vCPUs (AMD EPYC)."]}